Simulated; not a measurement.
{"film": "amorphous Ga–Zn oxide (Ga:Zn = 1:1)", "defect": "one added H", "method": "Plane-wave PAW DFT in VASP 6.6.1, with the potentials In_d, Ga_d_GW, Zn, O and H, at 450 eV, in a periodic amorphous cell of about 72 metal atoms, made self-consistent at the one k-point (¼, ¼, ¼). Each run begins with a rough one in PBEsol, which in a charged cell gives a BRMIX warning, as it starts from neutral atoms. Every run is a single point at a structure that r²SCAN relaxed in our DFT code, in a cell that a learned potential had quenched. A defect's structure is a minimum from a search about one site. It needn't be the lowest there, nor its charge the stable one. The cell has one defect for about 100 O, and a uniform background cancels any charge. Its O are matched to the perfect film's by the least movement, which also names any vacant site, and a distance from the defect is from the nearest of that site and its H. r²SCAN and LAK are meta-GGAs, and HSE06 is a screened hybrid. A quadrupole coupling, as NMR sees it, is C_Q = eQV_zz/h, where V_zz is the largest principal value in size of the electric field gradient at the nucleus, with the atoms at rest and no spin. η is that tensor's asymmetry, from 0 to 1, and near 1 the sign of C_Q means little. Q is 2.85783 for ²H, −25.58 for ¹⁷O, 772 for ¹¹⁵In, 107 for ⁷¹Ga and 122 for ⁶⁷Zn, in mb (Pyykkö, Mol. Phys. 116, 1328, 2018), the last good to 8%. The cores are frozen, so their polarisation is left out. The atoms described are any H, any hydroxyl's O, the nearest metal to any H on metal and, where electrons are trapped, the nearby metal or pair of metals whose spheres gain most s electrons in r²SCAN. Beside an H, those must also match the metals that hold the electrons in our DFT code. If that leaves no O or no metal, the most changed one is added, which is that within 4 Å whose 1s level the defect moves most, up or down. In, Ga and Zn count as bonded to O within 2.65, 2.35 and 2.5 Å, and to H within 2.45, 2.2 and 2.25, and H to O within 1.3.", "film's_making": "The film is modelled by 8 cubic, periodic and stoichiometric cells of 162 atoms, with no surface and no hydrogen of their own. A learned potential cooled each from a melt, at 10 K/ps from 1,900 to 700 K, at no pressure. r²SCAN relaxed the cells to zero pressure, though a cube keeps a shear stress of about 1 GPa, and aged them: it put a vacancy (neutral, and +2) or a proton at each O, or a hydride beside each metal atom, relaxed, undid that and relaxed again, and kept any form that was over 0.04 eV lower with no O–O or metal–metal bond. A wider search can still find lower ones. A sputtered or ALD film isn't made so, and its structure may differ.", "known_errors": "Against PySCF's r²SCAN with all electrons in 11 small molecules, the gradients at In, Ga and Zn were on average 10 to 12% too small with the usual potentials, and 2 to 4% with semicore ones, which free the next s and p shells. With either they were about 4% too small at O, and 3% too large at H. In four cells of amorphous InGaZnO₄, semicore potentials raised In's by 10%, Ga's by 9% and Zn's by 4%. No value here is corrected for that. In five defects' cells with the usual potentials, a cutoff of 600 eV or four k-points moved an element's in r²SCAN by under 1% on average. No larger cell was tried, and no second code has repeated a film.", "lab_check": "Against seven measured couplings of Zn, Ga and O in crystalline oxides and hydroxides, r²SCAN's median miss was 20%, which misses our bar of 15%, LAK's 20% and HSE06's 18%. r²SCAN's were 20 to 26% too small at three Ga, 43% at the one Zn, and up to 17% too large at three O. With semicore potentials, which we tried afterwards, its median miss was 18%. We found none at In or H, or in a film.", "series": "Quadrupole couplings: added H atoms in amorphous Ga–Zn oxide (Ga:Zn = 1:1)", "cell": {"name": "cell 1, site 110", "atoms_with_no_defect": "Ga36 Zn36 O90", "side_Å": 12.61, "film's_density_g/cm³": 5.17}, "charge": "−1", "hydrogen_is": "a hydroxyl", "atoms_within_4_Å_of_the_defect_or_described_below,_by_their_numbers_in_this_cell,_xyz_in_Å": "H 162: 0.00 0.00 0.00; O 73: -0.92 -0.22 0.35; O 75: 1.27 -0.39 -0.73; Ga 12: -1.41 -1.34 -1.10; Ga 1: 2.32 0.42 0.53; Zn 57: 0.69 -2.22 0.74; Zn 51: 0.89 0.43 -2.41; Zn 63: -2.16 1.06 1.17; O 80: 1.92 -0.92 1.74; O 92: -0.97 -0.46 -2.69; O 110: -0.13 -2.79 -0.98; O 98: 1.81 1.98 1.45; O 126: -0.61 3.24 -0.11; O 114: -2.89 1.75 -0.59; Zn 64: 1.37 3.14 -0.15; O 140: 1.79 2.21 -1.94; O 97: -0.71 -2.89 2.05; Ga 14: -1.77 2.90 -1.53; O 74: -2.96 -0.34 2.24; Zn 37: 1.23 -0.59 3.51; O 144: -0.65 2.34 -2.96; O 138: -1.68 2.34 2.63; O 122: 3.86 0.50 -0.59; Zn 43: -1.86 -1.65 3.09; Ga 10: -3.29 -2.68 -0.52", "about_this_form": ["Its H is bonded as at charge +1, and metals nearby trap the two further electrons. Except in Ga-rich films with no In, such forms nearly always lie over their site's form at +1 in HSE06, even with the Fermi level at the conduction edge.", "The film doesn't go back once this defect is undone, so its changes include a lasting rearrangement."], "nuclei": [{"nucleus": "²H of atom 162", "is": "a hydroxyl's H", "neighbours_(and_how_many_O_each_metal_has)": "nearest O at 1.008 and 1.51 Å; its O has Ga at 1.90 Å (3 O), Zn at 1.96 Å (4 O)", "C_Q_MHz": {"r²SCAN": 0.176, "LAK": 0.172, "HSE06": 0.177}, "η": {"r²SCAN": 0.07, "LAK": 0.08, "HSE06": 0.07}}, {"nucleus": "¹⁷O of atom 73", "is": "a hydroxyl's O", "neighbours_(and_how_many_O_each_metal_has)": "Ga at 1.90 Å (3 O), Zn at 1.96 Å (4 O); H at 1.008 Å", "from_the_defect_Å": 1.01, "in_the_perfect_film": "Ga at 1.78 Å (4 O), Ga at 1.78 Å (4 O)", "moved_from_there_Å": 1.97, "in_the_perfect_film_in_r²SCAN": {"C_Q_MHz": -4.97, "η": 0.89}, "C_Q_MHz": {"r²SCAN": 4.49, "LAK": 4.43, "HSE06": 4.61}, "η": {"r²SCAN": 0.39, "LAK": 0.51, "HSE06": 0.37}}, {"nucleus": "⁷¹Ga of atom 10", "is": "a metal with a share of the trapped electrons", "neighbours": "O at 1.85, 1.87 and 1.93 Å; nearest metal Ga at 2.38 Å", "from_the_defect_Å": 4.27, "in_the_perfect_film": "O at 1.78, 1.85, 1.85 and 1.85 Å; nearest metal Zn at 2.88 Å", "moved_from_there_Å": 0.12, "s_electrons_gained_in_r²SCAN": 0.1, "in_the_perfect_film_in_r²SCAN": {"C_Q_MHz": -15.4, "η": 0.79}, "C_Q_MHz": {"r²SCAN": -25.9, "LAK": -27.1, "HSE06": -27.2}, "η": {"r²SCAN": 0.27, "LAK": 0.24, "HSE06": 0.26}}, {"nucleus": "⁷¹Ga of atom 12", "is": "a metal with a share of the trapped electrons", "neighbours": "O at 1.87, 1.90 and 1.94 Å; nearest metal Ga at 2.38 Å", "from_the_defect_Å": 2.24, "in_the_perfect_film": "O at 1.78, 1.85, 1.85 and 1.89 Å; nearest metal Zn at 2.76 Å", "moved_from_there_Å": 0.67, "s_electrons_gained_in_r²SCAN": 0.09, "in_the_perfect_film_in_r²SCAN": {"C_Q_MHz": -20.7, "η": 0.78}, "C_Q_MHz": {"r²SCAN": -19.4, "LAK": -20.7, "HSE06": -20.5}, "η": {"r²SCAN": 0.48, "LAK": 0.43, "HSE06": 0.47}}], "other_atoms_within_4_Å": {"columns": "the atom (and its neighbours), its distance from the defect in Å, C_Q in MHz in the perfect film in r²SCAN, the same here in r²SCAN, LAK and HSE06, and η here in r²SCAN", "rows": ["O 75 (GaZn2, was Ga2Zn) 1.51 -5.05 -2.94 -2.79 -3.06 0.83", "Ga 1 (4 O) 2.42 7.3 18.3 18.4 18.8 0.49", "Zn 57 (5 O, was 4 O) 2.44 -17.2 18.5 18.9 18.7 0.88", "Zn 51 (4 O, was 5 O) 2.61 -14.8 15.4 15.7 15.7 0.18", "Zn 63 (4 O) 2.67 26.1 19.3 19.5 19.4 0.21", "O 80 (GaZn3) 2.75 1.84 -2.68 -2.62 -2.71 0.59", "O 92 (Ga2Zn) 2.89 5.71 6.32 5.93 6.48 0.34", "O 110 (GaZn3) 2.96 2.49 3.47 3.29 3.56 0.07", "O 98 (Ga2Zn2) 3.05 -3.47 -3.44 -3.29 -3.55 0.36", "O 126 (Ga2Zn) 3.30 -5.19 -5.05 -4.83 -5.22 0.86", "O 114 (Ga2Zn) 3.43 6.06 5.46 5.05 5.67 0.70", "Zn 64 (5 O) 3.43 13.8 12.0 12.1 12.0 0.43", "O 140 (GaZn3) 3.44 2.76 2.24 2.16 2.32 0.96", "O 97 (GaZn3) 3.61 -2.43 -2.58 -2.48 -2.67 0.73", "Ga 14 (4 O) 3.73 20.2 20.2 20.1 21.0 0.67", "O 74 (GaZn2) 3.73 5.72 4.84 4.46 5.01 0.36", "Zn 37 (4 O) 3.77 15.5 17.4 17.8 17.8 0.51", "O 144 (Ga2Zn, was Ga2Zn2) 3.83 -3.79 -3.77 -3.67 -3.88 0.58", "O 138 (Ga2Zn2) 3.90 -2.71 2.66 2.56 2.74 0.94", "O 122 (GaZn3) 3.93 -3.35 -1.97 -1.97 -2.04 0.49", "Zn 43 (4 O) 3.97 14.6 17.9 18.1 18.2 0.60"]}, "run_times": ["r²SCAN ground state, with core levels and field gradients, in VASP, 2 runs (162 to 163 atoms): 800 to 812 s each on 16 vCPUs (AMD EPYC).", "LAK ground state, with core levels and field gradients, in VASP (163 atoms): 630 s on 16 vCPUs (AMD EPYC).", "HSE06 ground state, with core levels and field gradients, in VASP (163 atoms): 2,873 s on 16 vCPUs (AMD EPYC)."]}